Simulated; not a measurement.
{"formula": "WMo2Te6", "space_group": "P3m1", "property": "refractive index and optical absorption", "method": {"name": "r²SCAN+rVV10 by independent particles, moved to HSE06's gap, without excitons, local fields, phonons or spin–orbit coupling", "program": "dft", "known_error": "In our tests on 54 crystals with direct gaps over 1.2 eV, it missed the refractive index measured below the gap by 3% on average, while Abbe numbers were about a quarter too high, and absorption near the edge was often only half the measured."}, "notes": ["Local fields would lower the index and the absorption most for light polarised perpendicular to its layers. In our tests on four layered semiconductors, that index less the one within the layers was 0.2 to 0.6 too high, so a large birefringence may be half the real one, and a small one many times too small or of the wrong sign. If p, d or f levels of W and Te form a band edge, spin–orbit coupling mixes them, which can brighten a weak or forbidden transition, though not one that parity forbids, and can shrink the spread between polarisations.", "The onsets share the error of HSE06's gap. In our tests on 150 semiconductors to which it gave 1 to 4 eV, HSE06 missed the measured gap by 0.3 eV on average, and was up to about 1 eV too narrow in ionic ones.", "The remaining notes are on the crystal's structure and ground state.", "Without spin–orbit coupling, a narrow gap in r²SCAN+rVV10 of a compound of Sb, Te, Hg or Tl can be too wide as well as too narrow.", "With spin–orbit coupling a gap in r²SCAN+rVV10 is usually too narrow, so it needn't be nearer the real one than the gap without."], "caution": "Some of these results are doubtful; see the notes after them.", "values": {"refractive_index_at_long_wavelengths": 3.76, "electronic_permittivity": 14.1, "refractive_index_at_589_nm": 4.59, "refractive_index_at_589_nm_by_polarisation": {"across c": 4.99, "along c": 3.79}, "birefringence_at_long_wavelengths": 0.82, "birefringence_at_589_nm": 1.198, "abbe_number": null, "onset_of_direct_absorption_at_1_per_μm_eV": 1.43, "onset_above_band_gap_eV": 0.21, "onset_of_direct_absorption_at_10_per_μm_eV": 1.57, "direct_absorption_at_589_nm_per_μm": 27, "efficiency_of_an_ideal_solar_cell_0.5_μm_thick_by_direct_absorption_percent": 28.0}, "structure": {"cell": {"a": 3.54, "c": 22.029}, "sites": [["W", "1a", 0, 0, 0], ["Mo", "1a", 0, 0, 0.3557], ["Mo", "1b", "1/3", "2/3", 0.6777], ["Te", "1a", 0, 0, 0.5962], ["Te", "1a", 0, 0, 0.7592], ["Te", "1b", "1/3", "2/3", 0.0816], ["Te", "1b", "1/3", "2/3", 0.2743], ["Te", "1b", "1/3", "2/3", 0.4372], ["Te", "1b", "1/3", "2/3", 0.9183]], "relaxed_in": "r²SCAN+rVV10", "starting_structure": "a calculated one from the Alexandria database"}, "ground_state": {"method": "r²SCAN+rVV10", "program": "dft", "energy_above_hull_meV_per_atom": 22, "magnetic_order": "none"}, "notes_on_the_results": {"notes": ["Every transition is moved up by 0.31 eV, which makes the least direct gap 1.31 eV, as in HSE06. The band gap in HSE06 is 1.22 eV, and without phonons nothing is absorbed between the two.", "The transition across r²SCAN+rVV10's least direct gap, at H, is weak: its Kane energy 2|p|²/m is 0.22 eV, as a mean over polarisations (0.33 across c and 0.00 along c). That is summed over the 2 transitions within about 0.03 eV of the lowest. The first transition at that point whose mean Kane energy is 1 eV or more lies 0.17 eV higher.", "Some polarisation reaches 1 per μm at 1.42 eV, and at 1.84 eV all of them do, a spread of 0.42 eV. By axis, it is first reached at 1.42 eV across c and 1.84 eV along c.", "Up to 8 eV, the mean ε₂, smoothed, has a peak of 17 at 4.5 eV.", "Light of 589 nm lies above the direct gap, so the index there is the real part of a complex one, which we haven't tested and which can change fast with the wavelength. The mean index doesn't rise from 656 nm to 486, where it is 4.63 and 4.13, so it has no Abbe number.", "Sunlight (AM1.5G) offers 39.0 mA/cm² above the band gap of 1.22 eV, of which a film 500 nm thick on a mirror, with no reflection at its front, absorbs 33.0 by direct transitions. With only the radiative loss of a perfect absorber with that gap, a film's efficiency would be 28.0%.", "Spin–orbit coupling, which is left out, narrows the least direct gap by 0.38 eV, and may move the onsets by as much. A solar cell's efficiency could be far from this one."]}, "run_times": {"this_property": ["HSE06 single point with band energies (9 atoms, 144 k-points, bands at 5 k-points): 1.9 min on 16 vCPUs (AMD EPYC).", "HSE06 single point (9 atoms, 144 k-points): 2.9 min on 16 vCPUs (AMD EPYC).", "r²SCAN+rVV10 single point with independent-particle optics, 2 runs (9 atoms, 200 k-points): 53 s (1 k-point for the optics, 30 empty bands) and 16 min (59 empty bands) on 4 vCPUs (AMD EPYC).", "Together these used 2.4 vCPU-hours."]}}